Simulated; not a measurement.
{"formula": "BaAg2GaGe", "space_group": "P4/nmm", "property": "optical response and colour of a metal", "method": {"name": "r²SCAN", "program": "dft", "known_error": "In our tests on 21 metals, its reflectance near 633 nm missed the measured one by 4 percentage points in the median, but by 19 to 28 in copper, TiN and AuAl₂, and in an earlier test by 38 in VN."}, "notes": ["The spectrum is that of independent particles, without local fields or spin–orbit coupling. The free electrons' damping isn't calculated, but taken as 0.1 eV. The transitions between bands are smeared by 0.1 eV, and their lifetimes, which would smooth peaks and dips, are left out.", "A reflectance is a flat surface's at normal incidence, and the colour is that of its mirror reflection in daylight. They and ε are means over polarisations. The film is free-standing and has that mean ε, and the sunlight is AM1.5G. The sphere is far smaller than the wavelength, and a value for a range is a mean over photon energy. The dip is the lowest clear local minimum from 390 to 750 nm, and its place is only rough.", "r²SCAN puts the filled d bands of Ag too high, so any transitions from them begin too low, in a true metal by some tenths of an eV.", "The lowest plasmon is taken as the first energy at which ε₁ rises through zero with an ε₂ under 2, or under 5 if that zero is sharp. The strongest peak of energy loss can lie far higher. Over 8 eV ε₁ often grazes zero, so the plasmon can be many eV wide, and another zero could have counted. Its energy hasn't been tested against measurement."], "structure": {"origin_choice": 2, "cell": {"a": 4.6, "c": 10.964}, "sites": [["Ba", "2c", 0.25, 0.25, 0.2455], ["Ag", "2a", 0.75, 0.25, 0], ["Ag", "2c", 0.25, 0.25, 0.6266], ["Ga", "2b", 0.75, 0.25, 0.5], ["Ge", "2c", 0.25, 0.25, 0.8704]], "relaxed_in": "r²SCAN", "starting_structure": "a calculated one from the Open Quantum Materials Database"}, "values": {"unscreened_plasma_energy_of_free_electrons_eV": 4.54, "least_unscreened_plasma_energy_over_polarisations_eV": 3.72, "polarisation_of_plasmon_and_onset": "across c", "lowest_plasmon_eV": 11.18, "interband_onset_eV": null, "reflectance_percent": {"450 nm": 34, "550 nm": 61, "633 nm": 63, "650 nm": 64}, "permittivity_at_633_nm": {"ε1": -8.1, "ε2": 11}, "dip_in_reflectance": {"wavelength_nm": 440, "reflectance_percent": 31}, "interband_ε2": {"0.5 eV": 82, "0.75 eV": 41, "1 eV": 28, "1.25 eV": 24, "1.5 eV": 17, "2 eV": 11, "3 eV": 6.8, "5 eV": 5.7}, "plasmonic_quality_−ε1/ε2_at_633_nm": 0.71, "colour_CIELAB": {"L*": 82, "a*": -5, "b*": 25, "C*": 26}, "sunlight_absorbed_by_an_opaque_piece_percent": 36, "daylight_through_a_10_nm_film_percent": 43, "width_of_hyperbolic_range_eV": 0.0, "absorption_of_a_small_sphere_in_water_um2_per_um3": {"400 to 700 nm": 31, "700 to 1350 nm": 5.5}, "mean_interband_ε2_from_800_to_2500_nm": 34}, "ground_state": {"method": "r²SCAN", "program": "dft", "energy_above_hull_meV_per_atom": 88, "magnetic_order": "none"}, "notes_on_the_results": {"notes": ["The free electrons' plasma energy is 4.54 eV (4.9 across c and 3.7 along c). The plasmon is given for light polarised across c, where the crystal conducts best. That polarisation's ε₁ first rises through zero at 2.86 eV, but with an ε₂ of 6.8 that is too damped to count as a plasmon. The lowest zero that is sharp, or has little loss, is the plasmon at 11.18 eV.", "Up to 8 eV, the mean ε₂ of the transitions between bands has a local peak of 9.1 at 3.4 eV. For light polarised across c, the ε₂ of the transitions between bands is already over 1 at 0.3 eV, the lowest energy that is looked at, so no onset is given. A clear window, in which it stays under 1 just above the plasmon, is looked for only where the plasmon lies under 5 eV.", "At 633 nm, depending on the polarisation, it reflects 61% across c and 67% along c, a contrast of 5 points by the unrounded values.", "Between 0.5 and 5 eV, a small sphere of it in water absorbs with its most prominent peak at 2.48 eV, where its cross-section for each volume is 49 μm² per μm³ and ε is −2.5 + 3.1i for the polarisation that absorbs most. By 5 eV that cross-section has risen further, to 72. The sphere's plasmon needs ε₁ near −3.5 and a small ε₂.", "From 3.33 eV to 4.15 eV, ε₁ is negative for one polarisation and positive for another, and that is the widest of several such stretches. But to count as hyperbolic it has to be larger in size than ε₂ in both, and no such range is 0.05 eV wide. Within that stretch it comes nearest at 3.63 eV, where ε is −2.5 + 8.6i across c and 2.5 + 8.3i along c."]}, "run_times": {"this_property": ["r²SCAN single point with independent-particle optics (10 atoms, 256 k-points, 128-point k-mesh for the optics, 154 bands, k·p interpolation between the k-points): 2.5 min on 4 vCPUs (Intel Xeon)."]}}